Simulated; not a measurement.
{"formula": "TlGdSeS", "space_group": "R3m", "property": "magnetocrystalline anisotropy and orbital moments", "method": {"name": "r²SCAN with spin–orbit coupling, in the projected form, by second variation, and then self-consistently", "program": "dft", "known_error": "On insulators of Gd and Eu in our tests, the results that passed our checks missed the measured anisotropy by up to 0.4 meV for each such atom. r²SCAN has no unique form for spins that can tilt. On 60 random magnets with small cells, in the DFT code but with older PAW data and coarser k-meshes, the spin–orbit part in its multicollinear form, which we trust less, differed from the projected form's by a median of 21%, and had the other sign for 6."}, "notes": ["These values belong to the calculated collinear order, which may well not be the real one, and another order would have others.", "A half-filled f shell has next to no orbital moment, so its own anisotropy is small. In our tests on gadolinium and on compounds of it and of europium, the results that passed our checks missed the measured anisotropy by up to 0.4 meV for each such atom in insulators, in r²SCAN, and by up to 1.8 in metals, in PBEsol.", "The anisotropy is for 0 K, and includes the dipolar energy. We haven't tested the orbital moments against measurements.", "The remaining notes are on the crystal's structure and ground state.", "The gap in r²SCAN+rVV10 is typically 20 to 30% too narrow, by our tests.", "r²SCAN+rVV10 can choose the wrong magnetic order, or give one to a crystal that really has none."], "values": {"anisotropy_constant_MJ_per_m3": 0.087, "anisotropy_energy_meV_per_magnetic_atom": 0.06, "easy_axis": "[−0.37 −0.19 1]", "hard_axis": "[1 0.50 0.01]", "direction_is_clear_of_the_known_error": false, "orbital_moments_μB": {"spins along [−0.37 −0.19 1]": {"Gd": 0.02}, "spins along b": {"Gd": 0.018}}}, "structure": {"cell": {"a": 4.11, "c": 22.699}, "sites": [["Tl", "3a", 0, 0, 0], ["Gd", "3a", 0, 0, 0.4964], ["Se", "3a", 0, 0, 0.2364], ["S", "3a", 0, 0, 0.7668]], "relaxed_in": "r²SCAN+rVV10", "starting_structure": "a calculated one from the Open Quantum Materials Database"}, "ground_state": {"method": "r²SCAN+rVV10", "program": "dft", "energy_above_hull_meV_per_atom": 2, "magnetic_order": "antiferromagnetic"}, "notes_on_the_results": {"notes": ["In the calculated order, spins are opposed in 2/3 of the Gd–Gd pairs at 4.11 Å. The real crystal's pattern can be another.", "Spin–orbit coupling is added to the collinear state by second variation, and then self-consistently. In r²SCAN the spin moments within atomic spheres are Gd ±6.97 μB. Without spin–orbit coupling, and on a rough k-mesh, the gap is about 1.7 eV. With the coupling, the narrowest in the self-consistent runs is 1.58 eV.", "The easiest direction comes out as [−0.37 −0.19 1]. Spins along b cost 0.060 meV per magnetic atom more, and along [1 0.50 0.01], the hardest, 0.300. The barrier between the first two is K = 0.087 MJ/m³. K is less than semilocal functionals can miss by for half-filled f shells, so which direction is easier isn't settled. The order has less symmetry than the crystal, and this is for the domain whose spins are reversed by the shortest step along [110] and kept by that along b.", "In meV per magnetic atom, the energy along b less that along [−0.37 −0.19 1] is made of +0.106 from spin–orbit coupling in second variation, −0.004 from making it self-consistent and −0.043 from the dipolar fields between the atoms (without a sample's shape). Half the change in each element's spin–orbit energy is Tl −0.002, Gd +0.084, Se +0.010, S +0.006. That splits what two elements cause together equally between them, and would add up to the first part if second order were exact.", "Orbital moments are means over a site's atoms, projected on orthogonalised (Löwdin) atomic orbitals, in second variation, and positive where parallel to the atom's spin.", "The dipolar part is summed over the spin density of the run without spin–orbit coupling. It leaves out each atom's field on itself, taking an atom to be all the points that lie nearest to it. With touching spheres as the atoms, it would be −0.042 meV per magnetic atom, in place of −0.043.", "In its projected form, r²SCAN sees the spin density only along the direction that is being tested, so a tilt of the spins away from that direction has no exchange field.", "The finest k-mesh has 384 points, with a smearing of 0.05 eV. The directions are compared by their free energies at that smearing. The PAW data and the cutoff, of 495 eV, are the defaults of the DFT code."]}, "run_times": {"this_property": ["r²SCAN single point (8 atoms, 48 k-points, spin-polarised): 4 s on 16 vCPUs (Intel Xeon).", "NumPy and SciPy, dipolar sum over the spin density: 1 s on 16 vCPUs (Intel Xeon).", "r²SCAN single point with force-theorem magnetic anisotropy, continued from the converged state, 2 runs (8 atoms, 48 k-points, spin-polarised): 10 s and 34 s (384-point k-mesh for the non-self-consistent bands) on 16 vCPUs (Intel Xeon).", "r²SCAN+SOC single point, 4 runs (8 atoms, 384 k-points, non-collinear): 34 to 37 s each on 16 vCPUs (Intel Xeon), summing to 2.3 min.", "Together these used 50 vCPU-minutes."]}}